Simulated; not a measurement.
{"formula": "Y2MgNi", "space_group": "P4/mmm", "property": "relaxed structure and formation energy", "method": {"name": "r²SCAN", "program": "dft", "known_error": "On alloys and other crystals with few anions or none in our tests, it missed measured formation enthalpies by 0.05 eV per atom and volumes by 1.5% on average. Its competing phases and elements may have used any of our builds. Put on one zero, their energies agreed within 0.13 meV per atom in nine of ten, but about one magnetic run in fifty ended in another state."}, "notes": ["A learned potential took the relaxation's first steps, and DFT finished it. No distortion of lower symmetry was looked for, except any that an order of spins or orbitals brings, so the crystal may be unstable against one.", "The hull is built from a list of measured and predicted phases of these elements, in the same method. Most of those were relaxed by a learned potential and then loosely by DFT, which in a few left the potential's cell as it was.", "In our tests the cohesive energies of 22 transition metals missed by 0.4 eV per atom on average, and a compound carries its elements' errors in proportion.", "The states at the Fermi level are averaged over about 0.1 eV.", "The formation energy is relative to hcp Y (ferromagnetic in r²SCAN, unlike the real metal; the moments lower that metal by about 40 meV per Y atom), hcp Mg and ferromagnetic fcc Ni.", "Our list of phases has no other structure of this formula, so none was compared."], "values": {"formation_energy_eV_per_atom": -0.213, "energy_above_hull_meV_per_atom": 34, "cohesive_energy_eV_per_atom": 3.86, "band_gap_eV": 0.0, "states_at_fermi_level_per_eV_per_atom": 0.67, "unenhanced_sommerfeld_coefficient_mJ_per_K2_per_mol_of_atoms": 1.58, "density_g_per_cm3": 4.61, "volume_Å3_per_atom": 23.47, "magnetic_order": "none", "dimensions_of_bonding": 3, "is_polar": false, "nearest_neighbours_Å": {"Y–Ni": 2.92, "Y–Mg": 3.38}, "neighbours": {"Y": "4 Ni at 2.92 Å, 5 Y (1 at 3.21 and 4 at 3.45 Å) and 4 Mg at 3.38 Å", "Mg": "8 Y at 3.38 Å and 4 Mg at 3.45 Å", "Ni": "8 Y at 2.92 Å [cube]"}, "shortest_distances_of_other_pairs_Å": {"Ni–Ni": 3.45, "Mg–Ni": 3.94}, "lowest_mixture_of_other_formulas": [{"formula": "Y4Mg3Ni2", "space_group": "P2/m", "share_of_atoms": 0.643, "formation_energy_eV_per_atom": -0.241, "structure_is_from": "OQMD"}, {"formula": "Y4MgNi", "space_group": "F-43m", "share_of_atoms": 0.214, "formation_energy_eV_per_atom": -0.179, "structure_is_from": "the Materials Project"}, {"formula": "YNi", "space_group": "Pnma", "share_of_atoms": 0.143, "formation_energy_eV_per_atom": -0.374, "structure_is_from": "the Materials Project"}], "energy_above_that_mixture_meV_per_atom": 34}, "structure": {"cell": {"a": 3.45, "c": 7.887}, "sites": [["Y", "2g", 0, 0, 0.2967], ["Mg", "1c", 0.5, 0.5, 0], ["Ni", "1d", 0.5, 0.5, 0.5]], "relaxed_in": "r²SCAN", "before_relaxation": {"source": "a calculated one from the Alexandria database", "space_group": "P4/mmm", "cell": {"a": 3.477, "c": 7.8}, "sites": [["Y", "2g", 0, 0, 0.2932], ["Mg", "1c", 0.5, 0.5, 0], ["Ni", "1d", 0.5, 0.5, 0.5]]}}, "notes_on_the_results": {"notes": ["The relaxed crystal is itself among the listed phases, one from Alexandria.", "No lower state came from starting with parallel or opposed spins. The first, coarse run had moments, which died in the relaxation."]}, "run_times": {"relaxation_and_ground_state": ["The learned potential PET-OMat, first guess at the structure, which DFT may not use (4 atoms): 7 s on 4 vCPUs (Intel Xeon).", "r²SCAN single point, 11 runs: from 5 s (4 atoms, 384 k-points, light settings) to 24 s (8 atoms, 192 k-points, spin-polarised, light settings) on 4 vCPUs (AMD EPYC), summing to 2.3 min.", "r²SCAN relaxation, 2 runs (4 atoms, 384 k-points, spin-polarised, 5 steps): 20 s each on 4 vCPUs (AMD EPYC).", "r²SCAN relaxation (4 atoms, 2,250 k-points, 6 steps): 13 s on 16 vCPUs (AMD EPYC).", "r²SCAN single point with band energies (4 atoms, 486 k-points, bands at 234 k-points): 12 s on 4 vCPUs (AMD EPYC).", "Together these used 17 vCPU-minutes."]}}